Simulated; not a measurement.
{"formula": "SiO2", "space_group": "C2/c", "property": "point defect", "of": {"defect": "B on Si's site", "site": ["Si", "8f", 0.1666, 0.2518, 0.1533]}, "method": {"name": "HSE06 supercell at one k-point, with the atoms held where r²SCAN left them after a search in PBEsol, and corrected for its size", "program": "VASP 6.6.1, with our DFT code for the band gap and the permittivities, and pydefect 0.10.1 for the correction", "known_error": "Only two deep acceptors' levels were checked, which were 0.06 and 0.13 eV deeper than measured; it binds localised holes less deeply than our study in r²SCAN, by up to 2 eV in the widest gaps."}, "notes": ["Only the nearest neighbours are listed, so longer bonds may be left out.", "The remaining notes are on the crystal's structure and ground state.", "The gap in r²SCAN is typically 20 to 30% too narrow, by our tests."], "caution": "Some of these results are doubtful; see the notes after them.", "values": {"host_band_gap_eV": 7.77, "stable_charges": [0, -1], "further_charges_may_be_stable": true, "transition_levels": [{"charges": "0/-1", "above_valence_band_eV": 1.77, "below_conduction_band_eV": 6.01}]}, "structure": {"cell": {"a": 13.786, "b": 4.867, "c": 8.708, "beta": 128.84}, "sites": [["Si", "4e", 0, 0.0317, 0.25], ["Si", "8f", 0.1666, 0.2518, 0.1533], ["O", "8f", 0.0638, 0.2249, 0.1853], ["O", "8f", 0.1059, 0.1607, 0.9315], ["O", "8f", 0.2121, 0.4331, 0.6867]], "relaxed_in": "r²SCAN", "starting_structure": "a measured one from the Crystallography Open Database"}, "ground_state": {"method": "r²SCAN", "program": "our DFT code", "energy_above_hull_meV_per_atom": 0, "magnetic_order": "none"}, "notes_on_the_results": {"notes": ["Charges from +1 to −1 were calculated, in a supercell of 72 atoms whose images lie 9.7 Å apart. There, at one mean-value k-point, away from Γ, VASP relaxed ten defect structures with PBEsol, and then, with r²SCAN, the best at each charge that the defect held. A relaxation stops, often at its first step in the second functional, once it is predicted to gain under 4 meV more in the first or 8 meV in the second, and that gain is counted. One that runs out of steps may have up to 50 meV left. The size correction (after Kumagai and Oba) uses a static permittivity of 4.2 to 4.6 by axis. Of two sites it is on the one that is lowest at a charge of −1, by 0.05 eV in PBEsol. Its other charges were started only there, and on another site its levels may differ.", "VASP then ran HSE06 on two of the defect's structures and on the perfect cell, with the atoms held. Those are the states that were stable in r²SCAN or might become so, and the hybrid hasn't tested any other charge. The valence-band top is the perfect cell's highest level, moved by r²SCAN's step from its k-point to the true top, and the gap of 7.8 eV is HSE06's by our DFT code.", "As the Fermi level rises through the gap, the defect's charge goes from 0 to −1. (0/−1) lies 1.77 eV above the valence-band top and 6.01 eV below the conduction-band bottom. No positive state was found to be stable in the gap (but no starting structure put a second hole into the first one's distortion).", "Counting from the valence-band top, the study from r²SCAN's energies, in the same gap, has (0/−1) at 2.92 eV. That study's energy at a charge of 0 isn't plain r²SCAN's, whose self-interaction tends to spread a carrier. The trapped hole's energy is taken from its orbital, as calculated in the same structure without that carrier.", "At a charge of −1, it has 4 O at 1.46 Å, where Si had 4 O at 1.61 Å. At a charge of 0, with one unpaired electron and 73% of the atoms' spin on one O, it has 4 O at 1.41 to 1.66 Å, where Si had 4 O at 1.61 Å.", "With self-interaction taken out, the study in r²SCAN traps a hole 2.92 eV from the valence-band top, at a charge of 0. Methods can differ by half an eV or more on such a carrier, even on one structure.", "HSE06 often makes so wide a gap too narrow, by a few tenths of an eV or, in the widest, by over 2 eV, so levels may lie further from one edge or both than is given, and one just inside the true gap may be missed.", "Another form of this crystal is 2 meV per atom lower, so this one may be unstable to a distortion that this supercell can't hold."]}, "run_times": {"this_property": ["Our DFT code, r²SCAN single point (18 atoms, 45 k-points): 8 s on 4 vCPUs (AMD EPYC).", "Our DFT code, HSE06 single point with band energies (18 atoms, 30 k-points, bands at 1 k-point): 49 s on 16 vCPUs (AMD EPYC).", "Our DFT code, r²SCAN single point with band energies (18 atoms, 108 k-points, bands at 4 k-points): 11 s on 4 vCPUs (AMD EPYC).", "Our DFT code, r²SCAN DFPT Γ-point phonons, permittivity and Born charges with their ground state (18 atoms, 45 k-points, further k-points of its own for the field's response): 22 s on 16 vCPUs (AMD EPYC).", "pydefect, finite-size charge corrections, 20 runs: 2 to 5 s each on 4 vCPUs (Intel Xeon), summing to 56 s.", "Its runs, timed or not, include those on the perfect crystal, and the semilocal search for the defect's structures."]}}